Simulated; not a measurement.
{"formula": "Rb6I5", "space_group": "C2/m", "property": "relaxed structure and formation energy", "method": {"name": "r²SCAN+rVV10", "program": "our DFT code"}, "notes": ["The values with spin–orbit coupling rest on a further run, with no atom moved and the spins started along c. All the others leave it out. In our tests on six compounds, our DFT code and VASP differed by 0.01 eV per atom on average in the coupling's effect on the formation energy.", "A label such as Rb1 counts that element's sites, in the structure's order.", "The formation energy is relative to bcc Rb and solid I₂.", "Our list of phases has no other structure of this formula, so none was compared.", "Its gap is called direct or indirect in the zone of the magnetic cell, which is twice as large as the crystal's primitive cell and folds its bands.", "r²SCAN+rVV10 can choose the wrong magnetic order, or give one to a crystal that really has none."], "structure": {"cell": {"a": 8.93, "b": 15.453, "c": 8.928, "beta": 109.55}, "sites": [["Rb", "4i", 0.2552, 0, 0.7495], ["Rb", "8j", 0.2452, 0.3364, 0.7457], ["I", "2a", 0, 0, 0], ["I", "4g", 0, 0.33, 0], ["I", "4h", 0, 0.1659, 0.5]], "relaxed_in": "r²SCAN+rVV10", "before_relaxation": {"source": "a calculated one from the Alexandria database", "space_group": "C2/m", "cell": {"a": 9.145, "b": 15.81, "c": 9.17, "beta": 109.31}, "sites": [["Rb", "4i", 0.2507, 0, 0.749], ["Rb", "8j", 0.2498, 0.3337, 0.7501], ["I", "2a", 0, 0, 0], ["I", "4g", 0, 0.3336, 0], ["I", "4h", 0, 0.167, 0.5]]}}, "values": {"formation_energy_eV_per_atom": -1.525, "energy_above_hull_meV_per_atom": 30, "cohesive_energy_eV_per_atom": 2.64, "band_gap_eV": 0.57, "gap_is_direct": false, "least_direct_gap_eV": 0.75, "density_g_per_cm3": 3.28, "volume_Å3_per_atom": 52.77, "magnetic_order": "antiferromagnetic", "kind_of_order_is_decided_in_this_method": true, "net_moment_μB_per_formula_unit": 0.0, "formation_energy_with_spin_orbit_eV_per_atom": -1.512, "band_gap_with_spin_orbit_eV": 0.57, "dimensions_of_bonding": 3, "is_polar": false, "nearest_neighbours_Å": {"Rb–I": 3.64}, "neighbours": {"Rb1": "5 I (2 at 3.65, 2 at 3.66 and 1 at 3.69 Å) [RbI₅ square pyramid]", "Rb2": "5 I (2 at 3.64, 2 at 3.65 and 1 at 3.67 Å) [RbI₅ square pyramid]", "I1": "6 Rb (4 at 3.64 and 2 at 3.69 Å)", "I2": "6 Rb (2 at 3.64, 2 at 3.66 and 2 at 3.67 Å)", "I3": "6 Rb at 3.65 Å"}, "lowest_mixture_of_other_formulas": [{"formula": "RbI", "space_group": "Fm-3m", "share_of_atoms": 0.909, "formation_energy_eV_per_atom": -1.71, "structure_is_from": "the Materials Project"}, {"formula": "Rb", "share_of_atoms": 0.091}], "energy_above_that_mixture_meV_per_atom": 30}, "notes_on_the_results": {"notes": ["DFT reaches this structure both by itself and after a learned potential has taken the relaxation's first steps. No distortion of lower symmetry was looked for, except any that an order of spins or orbitals brings, so the crystal may be unstable against one.", "The hull is built from a list of measured and predicted phases of these elements, in the same method. Most of those were relaxed by a learned potential and then loosely by DFT, which in a few left the potential's cell as it was. Unlike the crystal, the competing phases and elements weren't searched for opposed orders of spins that no one atom holds, which could lower some of them.", "Each spin is spread over several atoms or lies between them. The spin density's absolute value adds up to 0.93 μB per formula unit, and the moments within atomic spheres, without their signs, to 0.11. The state that counts as parallel spins has a net moment of 1.00 μB per formula unit."], "on_the_method": {"known_error": "On compounds with a large volume per atom in our tests, it missed measured formation enthalpies by 0.06 eV per atom and volumes by 1.7% on average. Its competing phases and elements may have used any of our builds. Put on one zero, their energies agreed within 0.13 meV per atom in nine of ten, but about one magnetic run in fifty ended in another state."}}, "run_times": {"relaxation_and_ground_state": ["The learned potential PET-MAD, first guess at the structure, which DFT may not use (11 atoms): 10 s on 4 vCPUs (AMD EPYC).", "Our DFT code, r²SCAN+rVV10 single point, 12 runs (spin-polarised): from 7 s (11 atoms, 3×3×3 k-mesh) to 15 s (22 atoms, 12 k-points, light settings) on 16 vCPUs, summing to 2.1 min.", "Our DFT code, r²SCAN+rVV10 single point, 2 runs (11 atoms, light settings): 12 s (3×3×3 k-mesh) and 16 s (24 k-points, spin-polarised) on 4 vCPUs (AMD EPYC).", "Our DFT code, r²SCAN+rVV10 relaxation, 7 runs (11 atoms): from 11 s (3×3×3 k-mesh, spin-polarised, 4 steps) to 39 s (80 k-points, spin-polarised, 7 steps) on 16 vCPUs (AMD EPYC), summing to 2.3 min.", "Our DFT code, r²SCAN+rVV10 single point, 19 runs (spin-polarised): from 10 s (11 atoms, 18 k-points, light settings) to 7.0 min (22 atoms, 45 k-points) on 4 vCPUs, summing to 20 min.", "Our DFT code, r²SCAN+rVV10 single point, 2 runs (22 atoms, 40 k-points, spin-polarised): 30 to 36 s each on 16 vCPUs (Intel Xeon).", "Our DFT code, r²SCAN+rVV10 relaxation (22 atoms, 45 k-points, spin-polarised, 2 steps): 1.8 min on 16 vCPUs (Intel Xeon).", "Our DFT code, r²SCAN+rVV10 single point with band energies, 2 runs (22 atoms, 45 k-points, spin-polarised): 99 s (bands at 64 k-points) and 3.2 min (bands at 57 k-points) on 16 vCPUs (Intel Xeon).", "Our DFT code, r²SCAN+rVV10 single point with band energies (22 atoms, 12 k-points, bands at 10 k-points, spin-polarised): 83 s on 4 vCPUs (Intel Xeon).", "Our DFT code, r²SCAN+rVV10+SOC single point with band energies (22 atoms, 12 k-points, bands at 10 k-points): 12 min on 16 vCPUs (Intel Xeon).", "Together these used 7.8 vCPU-hours."]}}